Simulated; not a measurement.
{"formula": "MgFeSn2O6", "space_group": "P1", "property": "lattice thermal conductivity", "of": {"temperature_K": 300}, "method": {"name": "the phonons' Boltzmann equation with three-phonon, four-phonon and isotope scattering but none by spins, and wave-like tunnelling between branches, on forces from r²SCAN+U", "program": "The DFT code, phono3py 4.13 and FourPhonon 1.3, with our own scripts for the force constants", "known_error": "In our test of r²SCAN near 300 K on 44 crystals that are bonded in three dimensions, it lay typically 13% above single crystals' measured values and 50% above polycrystals', and one in ten was off by a factor of 2. None of those was a metal or a magnet, or held hydrogen."}, "notes": ["The crystal is taken as perfectly ordered, and any mixing of its elements on one kind of site, as in a solid solution, would usually lower the conductivity, and greatly if their masses differ widely.", "The conductivity is a mean over directions, for the perfect lattice as it is at 0 K, whether or not that survives to this temperature.", "The force constants were fitted to the forces in 142 randomly displaced supercells, with Born charges found by perturbation theory with PBEsol+U, on the crystal as relaxed in that, with a U of 3.5 eV on Fe.", "The forces are those of the antiferromagnetic state that was calculated, at 0 K. Heat that the spins carry is left out, and so is their scattering of phonons. That scattering would lower the lattice's part, above all where the spins are disordered. In our test at 300 K, MnF₂, MnO and MnTe, and NiO and Fe₂O₃ with a U, came out at 0.7 to 1.4 times their measured conductivities, but Cr₂O₃ at 3.4 times.", "The strongest bonds set the cubic forces' share, which says little of a loosely held atom.", "The carriers' medians are weighted by the heat that each mode carries, and that of the free path needn't be the product of the other two. These medians follow whichever modes still carry the heat, so more scattering can raise them.", "Branches are counted from the lowest at each wavevector.", "The phonons' mesh has 891 wavevectors, and a listed mode's share of the heat is that of all its equivalent wavevectors together. The modes nearest Γ also stand for the longer waves that the mesh misses, so their shares, and those of the lowest frequencies, depend on the mesh.", "Tunnelling between branches is in the conductivity, and is left out of the shares of the heat and of the medians.", "An element's sites are numbered in the order in which the structure lists them.", "The heat capacity and the diffusivity too are the vibrations' alone.", "Wavevectors q are in the reciprocal axes of the conventional cell.", "The values leave out spin–orbit coupling.", "The remaining notes are on the crystal's structure and ground state.", "In our tests on oxides, the gap in r²SCAN with a U missed measured ones by 0.5 eV on average, and was about as often too wide as too narrow.", "r²SCAN+U can choose the wrong magnetic order, or give one to a crystal that really has none.", "With a U, an order of the d orbitals can distort a crystal far more than it really does."], "caution": "Some of these results are doubtful; see the notes after them.", "structure": {"cell": {"a": 5.282, "b": 5.307, "c": 5.604, "alpha": 91.1, "beta": 117.22, "gamma": 119.67}, "sites": [["Mg", "1a", 0, 0, 0], ["Fe", "1a", 0.4304, 0.7117, 0.1499], ["Sn", "1a", 0.0122, 0.502, 0.5197], ["Sn", "1a", 0.4173, 0.2048, 0.6265], ["O", "1a", 0.203, 0.794, 0.3222], ["O", "1a", 0.2095, 0.9077, 0.8096], ["O", "1a", 0.509, 0.5988, 0.818], ["O", "1a", 0.5222, 0.3908, 0.3256], ["O", "1a", 0.8978, 0.294, 0.8095], ["O", "1a", 0.9319, 0.1187, 0.3252]], "relaxed_in": "r²SCAN+U (U = 2.5 eV on Fe)", "starting_structure": "a calculated one, made by putting other elements into a structure from the Materials Project or the Crystallography Open Database and relaxing it with the learned potential PET-OMat"}, "values": {"conductivity_W_per_m_K": 9.0, "conductivity_by_axis_W_per_m_K": {"a": 9.8, "b": 9.6, "c": 8.5}, "principal_conductivities_W_per_m_K": [7.8, 9.1, 10], "isotopically_pure_conductivity_W_per_m_K": 9.1, "conductivity_in_100_nm_grains_W_per_m_K": 5.0, "conductivity_by_axis_within_one_100_nm_grain_W_per_m_K": {"a": 5.5, "b": 5.5, "c": 4.7}, "frequency_below_which_heat_is_carried_in_100_nm_grains_cm-1": {"50%": 85, "90%": 224}, "percent_of_heat_by_the_lowest_three_branches_in_100_nm_grains": 81, "lattice_thermal_diffusivity_mm2_per_s": 3.3, "isochoric_heat_capacity_MJ_per_m3_K": 2.76, "heat_carriers": {"median_free_path_nm": 75, "median_speed_km_per_s": 3.4, "median_lifetime_ps": 17, "percent_of_heat_capacity_that_carries_half_the_heat": 0.55}, "frequency_below_which_heat_is_carried_cm-1": {"50%": 63, "90%": 143}, "percent_of_heat_by_frequency_cm-1": {"0 to 50": 30, "50 to 75": 29, "75 to 100": 22, "100 to 125": 8, "125 to 150": 2, "150 to 175": 1, "175 to 200": 1, "200 to 225": 2, "225 to 250": 1, "over 250": 4}, "percent_of_heat_by_branch": {"1": 20, "2": 39, "3": 30, "4": 1, "5": 1, "6": 1, "7 to 30": 7}, "modes_that_carry_the_most_heat": [{"branch": 3, "at": "q = (0, 0, 1/9)", "equivalent_wavevectors": 2, "frequency_cm-1": 48, "speed_km_per_s": 6.0, "lifetime_ps": 66, "percent_of_heat": 3.9}, {"branch": 3, "at": "q = (1/11, 0, −1/9)", "equivalent_wavevectors": 2, "frequency_cm-1": 52, "speed_km_per_s": 6.8, "lifetime_ps": 47, "percent_of_heat": 3.6}, {"branch": 3, "at": "q = (1/11, −1/9, 0)", "equivalent_wavevectors": 2, "frequency_cm-1": 54, "speed_km_per_s": 6.9, "lifetime_ps": 43, "percent_of_heat": 3.4}, {"branch": 2, "at": "q = (1/11, −1/9, 0)", "equivalent_wavevectors": 2, "frequency_cm-1": 28, "speed_km_per_s": 3.6, "lifetime_ps": 120, "percent_of_heat": 2.6}, {"branch": 3, "at": "q = (0, 1/9, 0)", "equivalent_wavevectors": 2, "frequency_cm-1": 57, "speed_km_per_s": 6.6, "lifetime_ps": 33, "percent_of_heat": 2.4}, {"branch": 1, "at": "q = (1/11, 0, 0)", "equivalent_wavevectors": 2, "frequency_cm-1": 26, "speed_km_per_s": 3.6, "lifetime_ps": 92, "percent_of_heat": 1.9}, {"branch": 2, "at": "q = (−1/11, 1/9, 1/9)", "equivalent_wavevectors": 2, "frequency_cm-1": 37, "speed_km_per_s": 3.6, "lifetime_ps": 96, "percent_of_heat": 1.9}, {"branch": 2, "at": "q = (1/11, 0, 0)", "equivalent_wavevectors": 2, "frequency_cm-1": 29, "speed_km_per_s": 3.5, "lifetime_ps": 85, "percent_of_heat": 1.6}], "heat_capacity_weighted_anharmonic_linewidth_percent_of_frequency": 1.6, "cubic_forces_at_classical_thermal_displacements_percent_of_harmonic": 15, "four_phonon_percent_of_heat_carrying_phonons_scattering": 4, "tunnelling_percent_of_conductivity": 3}, "ground_state": {"method": "r²SCAN+U", "program": "dft", "energy_above_hull_meV_per_atom": 19, "magnetic_order": "antiferromagnetic"}, "notes_on_the_results": {"notes": ["Those differ slightly, which adds to the error of any difference between the runs, and can by itself fail a check.", "The direction of the lowest principal value lies 14° from the normal to a and b.", "The conductivity would be 4% higher without four-phonon scattering, and unchanged in the relaxation-time approximation.", "Our own correction for the longest sound waves, which phono3py's mesh samples poorly, gives 16% of the conductivity.", "The grains' walls are taken to scatter every phonon. The conductivity in grains includes 0.26 W/(m K) of tunnelling, which was calculated again with the walls' scattering added to the modes' widths. The values by axis within one grain include tunnelling.", "By the fitted force constants, the lowest optical mode at Γ is 145 cm⁻¹, with 76% of its kinetic energy on Sn (43% on Sn2 and 33% on Sn1) and 16% on Fe; and the lowest mode of the waves that double the cell, at q = (0, 0, 1/2), is 75 cm⁻¹, with 75% of its kinetic energy on Sn (38% on Sn1 and 37% on Sn2) and 22% on O. A mode can be low because its atoms are heavy, so these shares needn't show which atom is held most loosely.", "A separate calculation of its harmonic spectrum, by frozen waves, found no imaginary mode at its own wavevectors.", "The remaining notes are on the crystal's structure and ground state.", "The crystal's relaxation began in space group R3 with 10 atoms in the primitive cell, and didn't keep that symmetry.", "The lowest calculated mixture of competing phases rests on the fitted energy of Fe, with which that metal's compounds are usually off by 0.1 eV for each of its atoms, and seldom by over 0.3. Alloys and other metal-rich compounds of Fe are left out in r²SCAN+U, and one of them might lower the mixture."]}, "run_times": {"this_property": ["Drawing of randomly displaced supercells: 4 s on 4 vCPUs (AMD EPYC).", "r²SCAN+U single point, 139 runs (spin-polarised): from 43 s (60 atoms, 2×2×2 k-mesh) to 6.7 min (100 atoms, 2×2×2 k-mesh) on 16 vCPUs (AMD EPYC), summing to 5.1 h.", "r²SCAN+U single point, 3 runs (spin-polarised): from 13 min (60 atoms, 2×2×2 k-mesh) to 21 min (80 atoms, 6 k-points) on 16 vCPUs (AMD EPYC), summing to 49 min.", "r²SCAN+U single point, 4 runs (spin-polarised): from 12 min (80 atoms, 2×2×2 k-mesh) to 22 min (100 atoms, 6 k-points) on 32 vCPUs, summing to 70 min.", "r²SCAN+U single point, with its SCF unconverged, 4 runs (spin-polarised): from 7.6 min (80 atoms, 2×2×2 k-mesh) to 20 min (100 atoms, 2×2×2 k-mesh) on 16 vCPUs (AMD EPYC), summing to 50 min.", "PBEsol+U single point, 5 runs (20 atoms, spin-polarised): from 13 s (24 k-points, light settings) to 97 s (192 k-points) on 4 vCPUs, summing to 3.8 min.", "PBEsol+U search for the lowest filling of the orbitals, 2 runs (20 atoms, 12 k-points, spin-polarised, light settings): 18 to 20 s each on 4 vCPUs (Intel Xeon).", "PBEsol+U relaxation (20 atoms, 96 k-points, spin-polarised, 7 steps): 6 s on one H100 GPU.", "PBEsol+U relaxation (20 atoms, 168 k-points, spin-polarised, 2 steps): 27 s on 16 vCPUs (AMD EPYC).", "PBEsol+U single point with band energies (20 atoms, 168 k-points, bands at 285 k-points, spin-polarised): 52 s on 16 vCPUs (AMD EPYC).", "PBEsol+U single point with band energies (20 atoms, 168 k-points, bands at 22 k-points, spin-polarised): 4 s on one H100 GPU.", "PBEsol+U DFPT permittivity and Born charges with their ground state (20 atoms, 108 k-points, 256-point k-mesh for the field's response in a reduced basis, spin-polarised): 4.6 min on one H100 GPU.", "phono3py and FourPhonon, phonon Boltzmann transport with three-phonon scattering and randomly sampled four-phonon processes, after a fit of force constants to given forces (10 atoms, 891 three-phonon q-points): 20 min on 16 vCPUs (AMD EPYC).", "Together these used 152 vCPU-hours and 4.8 min of an H100."]}}